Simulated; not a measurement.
{"formula": "Sr2BiScO6", "space_group": "P2_1/c", "property": "point defect", "of": {"defect": "Bi on Sc's site"}, "method": {"name": "HSE06 supercell at one k-point, with the atoms held where r²SCAN left them after a search in PBEsol, and corrected for its size", "program": "VASP 6.6.1, with our DFT code for the band gap and the permittivities, and pydefect 0.10.1 for the correction", "known_error": "This sort of defect wasn't checked systematically, but donors' levels deeper than 0.1 eV were 0.3 eV from measured ones on average, and anion vacancies' 0.5 eV."}, "notes": ["Charges from +2 to 0 were calculated, in a supercell of 80 atoms whose images lie 11.6 Å apart. There, at one mean-value k-point, away from Γ, VASP relaxed eight defect structures with PBEsol, and then, with r²SCAN, the best at each charge that the defect held. A relaxation stops, often at its first step in the second functional, once it is predicted to gain under 4 meV more in the first or 8 meV in the second, and that gain is counted. One that runs out of steps may have up to 50 meV left. The size correction (after Kumagai and Oba) uses a static permittivity of 19 to 22 by axis.", "Only the nearest neighbours are listed, so longer bonds may be left out.", "In such a compound of Bi, HSE06's gap may be too wide as well as too narrow, and the levels' depths err with it.", "The remaining notes are on the crystal's structure and ground state.", "The gap in r²SCAN is typically 20 to 30% too narrow, by our tests."], "caution": "Some of these results are doubtful; see the notes after them.", "structure": {"cell": {"a": 5.784, "b": 5.827, "c": 10.031, "beta": 125.2}, "sites": [["Sr", "4e", 0.2572, 0.0334, 0.7501], ["Bi", "2a", 0, 0, 0], ["Sc", "2d", 0.5, 0, 0.5], ["O", "4e", 0.1758, 0.0187, 0.2499], ["O", "4e", 0.2512, 0.7135, 0.0391], ["O", "4e", 0.3257, 0.2134, 0.0391]], "relaxed_in": "r²SCAN", "starting_structure": "a calculated one from the Alexandria database"}, "values": {"host_band_gap_eV": 3.71, "stable_charges": [2, 0], "further_charges_may_be_stable": true, "transition_levels": [{"charges": "+2/0", "above_valence_band_eV": 2.11, "below_conduction_band_eV": 1.6}]}, "ground_state": {"method": "r²SCAN", "program": "our DFT code", "energy_above_hull_meV_per_atom": 0, "magnetic_order": "none"}, "notes_on_the_results": {"notes": ["VASP then ran HSE06 on three of the defect's structures and on the perfect cell, with the atoms held. Those are the states that were stable in r²SCAN or might become so, and the hybrid hasn't tested any other charge. The valence-band top is the perfect cell's highest level, moved by r²SCAN's step from its k-point to the true top, and the gap of 3.7 eV is HSE06's by our DFT code. These values leave out spin–orbit coupling, which widens the ground state's gap by 0.04 eV.", "As the Fermi level rises through the gap, the defect's charge goes from +2 to 0. (+2/0) lies 2.11 eV above the valence-band top and 1.60 eV below the conduction-band bottom. It takes more than one electron at once, but there the charge +1 lies 0.06 eV higher, so near that a negative U isn't shown. No negative state was found to be stable in the gap.", "Counting from the valence-band top, the study from r²SCAN's energies, in the same gap, has (+2/+1) at 2.16 eV; (+1/0) at 2.17 eV.", "At a charge of +2, it has 6 O at 2.10 Å, where Sc had 6 O at 2.10 Å. At a charge of 0, it has 6 O at 2.23 Å, where Sc had 6 O at 2.10 Å.", "No run was made at a negative charge, since the search stops where PBEsol shows no level of the defect's own for more electrons, so such a state isn't ruled out."]}, "run_times": {"this_property": ["Our DFT code, r²SCAN single point (20 atoms, 36 k-points): 10 s on 4 vCPUs (Intel Xeon).", "Our DFT code, HSE06 single point with band energies (20 atoms, 36 k-points, bands at 5 k-points): 91 s on 16 vCPUs (Intel Xeon).", "Our DFT code, r²SCAN single point with band energies (20 atoms, 64 k-points, bands at 4 k-points): 52 s on 4 vCPUs (Intel Xeon).", "Our DFT code, r²SCAN DFPT Γ-point phonons, permittivity and Born charges with their ground state (20 atoms, 60 k-points, 144-point k-mesh for the field's response in a reduced basis): 12 min on 16 vCPUs (Intel Xeon).", "pydefect, finite-size charge corrections, 7 runs: 2 to 3 s each on 4 vCPUs (AMD EPYC), summing to 17 s.", "Its runs, timed or not, include those on the perfect crystal, and the semilocal search for the defect's structures."]}}